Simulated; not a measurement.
{"formula": "BaZrPt", "space_group": "P4/nmm", "property": "orbital make-up of the electronic states", "method": {"name": "r²SCAN, with Löwdin's projections of the states", "program": "our DFT code", "known_error": "In our tests on 61 crystals, our DFT code and VASP agreed within 0.05 eV on a centre and 1 point on a share nine times in ten, but another choice of orbitals often changes a share by 10 to 60% of itself, and typically moves a centre by 0.1 eV, or by 0.3 for an early metal's d and 0.7 for a metal's p."}, "notes": ["Our DFT code projects the states on free atoms' orbitals, made orthogonal by Löwdin's method, and our own script averages over energy, so counts and shares are approximate.", "A shell's centre is the mean energy of the middle 80% of its filled states, over all its element's atoms, and its marks are the means around their 10% and 90% points. Its count includes its share of the bonds, so a formally empty shell has one too.", "Energies are from the Fermi level, and states are counted down to −12 eV, or −17 for Ba 5p and Zr 4d. A shell may have gaps between its marks, so its centre is a mean and needn't be a level. Weight in a distant band can pull a mark far out, and the centre too.", "Densities of states are of both spins, and are converged to about 5%, except beside narrow peaks and in dips. Those at the Fermi level are averaged over about 0.1 eV, so beside a steep edge they take in its tail.", "The rest of the states lies in shells that aren't named, such as most elements' outer s, or in no orbital, as between the atoms. Most metals' empty p shells aren't projected on, so their neighbours' counts and shares take in part of that weight.", "The empty d shell of Ba is projected on for the shares, and not for the counts.", "The d shell of Ba is wide enough to take in part of the neighbours' states, so its weight at the Fermi level can be too high.", "These states are calculated without spin–orbit coupling, which would split Ba 5p and Pt 5d."], "values": {"filled_shells": {"Ba 5p": {"electrons_per_atom": 6.0, "centre_eV": -14.05, "lower_mark_eV": -14.4, "upper_mark_eV": -13.8}, "Zr 4d": {"electrons_per_atom": 3.2, "centre_eV": -2.19, "lower_mark_eV": -4.5, "upper_mark_eV": -0.2}, "Pt 5d": {"electrons_per_atom": 9.0, "centre_eV": -3.83, "lower_mark_eV": -4.4, "upper_mark_eV": -3.2}}, "states_at_the_fermi_level_per_eV_per_atom": 0.92, "mean_states_per_eV_per_atom_in_ranges_from_the_fermi_level": {"−1.5 to 0 eV": 0.8, "−0.3 to 0 eV": 1.02, "0 to 0.3 eV": 0.97, "0 to 1.5 eV": 0.83}, "shares_at_the_fermi_level_percent": {"Zr 4d": 43, "Ba 5d": 35, "Pt 5d": 6, "the rest": 17}, "states_at_the_fermi_level_per_eV_per_atom_of_its_element": {"Ba 5d": 0.95, "Zr 4d": 1.17, "Pt 5d": 0.16}}, "structure": {"origin_choice": 2, "cell": {"a": 4.822, "c": 7.442}, "sites": [["Ba", "2c", 0.25, 0.25, 0.3759], ["Zr", "2a", 0.75, 0.25, 0], ["Pt", "2c", 0.25, 0.25, 0.8356]], "relaxed_in": "r²SCAN", "starting_structure": "a calculated one from the Alexandria database"}, "ground_state": {"method": "r²SCAN", "program": "our DFT code", "energy_above_hull_meV_per_atom": 53, "magnetic_order": "none"}, "notes_on_the_results": {"notes": ["Within 1.5 eV of the Fermi level the density of states, per eV and atom and averaged over about 0.1 eV, is highest (2.45) at the upper end of that range. Within 1.5 eV of the Fermi level it is lowest (0.44) at −0.95 eV."]}, "run_times": {"this_property": ["Our DFT code, r²SCAN single point with density of states, 2 runs (6 atoms, 320 k-points, 1,764-point k-mesh for the density of states): 74 to 81 s each on 4 vCPUs (Intel Xeon).", "Of these, the runs added for the analysis of the shells (methods run: r²SCAN) used 4.9 vCPU-minutes.", "Of these, the runs added for the analysis of the Fermi level (methods run: r²SCAN) used 5.4 vCPU-minutes.", "A calculation may also rest on runs that weren't added for it."]}}